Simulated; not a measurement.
{"formula": "KCrOsO6", "space_group": "P312", "property": "band gap and magnetic moments under pressure", "method": {"name": "r²SCAN, from cells of slightly less and more volume with the shape and atoms relaxed, at 0 K", "program": "dft", "known_error": "In our tests of r²SCAN on nine mostly stiff crystals without moments, the gap's dE/d ln V was on average 1.0 eV from the measured one and its dE/dP 7 meV per GPa, though a soft crystal's error per GPa can be many times that, and those tests say nothing of a magnet's slopes."}, "notes": ["The slopes leave out spin–orbit coupling, which can change them.", "The remaining notes are on the crystal's structure and ground state.", "r²SCAN can choose the wrong magnetic order, or give one to a crystal that really has none."], "caution": "Some of these results are doubtful; see the notes after them.", "values": {"gap_slope_with_pressure_meV_per_GPa": -11.3, "gap_slope_with_log_volume_eV": 0.46, "least_direct_gap_slope_with_log_volume_eV": 0.35, "log_moment_slope_with_log_volume": 0.22, "hydrostatic_bulk_modulus_GPa": 40.5}, "structure": {"cell": {"a": 5.107, "c": 5.852}, "sites": [["K", "1a", 0, 0, 0], ["Cr", "1d", "1/3", "2/3", 0.5], ["Os", "1f", "2/3", "1/3", 0.5], ["O", "6l", 0.3933, 0.0083, 0.6778]], "relaxed_in": "r²SCAN", "starting_structure": "a calculated one from the Alexandria database"}, "ground_state": {"method": "r²SCAN", "program": "dft", "energy_above_hull_meV_per_atom": 99, "band_gap_eV": 0.32, "band_gap_with_spin_orbit_eV": 0.24, "magnetic_order": "antiferromagnetic", "kind_of_order_is_decided_in_this_method": false}, "notes_on_the_results": {"notes": ["With 1% less and more volume (steps of 0.01 in ln V), and the shape and atoms relaxed, in the same magnetic order, the pressure changes by +0.41 and −0.40 GPa, which is a bulk modulus of 40.5 GPa. Each 1% of volume changes a by 0.09% and c by 0.83%.", "The r²SCAN gap changes by −5 meV when squeezed and by +4 meV when stretched, so dE/d ln V is 0.46 eV and dE/dP is −11.3 meV per GPa.", "The least direct gap changes by −4 meV when squeezed and by +3 meV when stretched, so its dE/d ln V is 0.35 eV and its dE/dP is −8.6 meV per GPa.", "The integral of the spin density's size, which is 0.36 μB per atom, changes by −0.21% when squeezed and by +0.22% when stretched, so d ln m/d ln V is 0.22.", "A slope of under 1 eV in the volume is within the method's error, so even its sign is unsure.", "The remaining notes are on the crystal's structure and ground state.", "The magnetic order is undecided, since the states that were compared may fill their orbitals differently.", "In its magnetic order, a distortion strains the crystal by up to 0.3% and shifts atoms by up to 0.01 Å, which is averaged out in the structure that is given.", "Without a U, the gap in r²SCAN of a compound with moments on an open d shell can be several times too narrow."]}, "run_times": {"this_property": ["r²SCAN relaxation in a fixed cell, 7 runs (18 atoms, 144 k-points, spin-polarised): from 25 s (4 steps) to 67 s (6 steps) on 16 vCPUs, summing to 5.2 min.", "r²SCAN single point with band energies, 3 runs (18 atoms, 144 k-points, spin-polarised): from 29 s (bands at 44 k-points) to 36 s (bands at 63 k-points) on 16 vCPUs (Intel Xeon), summing to 99 s.", "Together these used 1.8 vCPU-hours."]}}